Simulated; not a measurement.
{"formula": "Ba2SeF2", "space_group": "Fddd", "property": "Bader charges", "method": {"name": "r²SCAN+rVV10, with Bader's analysis of the density", "program": "our DFT code", "known_error": "In our tests on over 100 crystals, our DFT code's and VASP's mean charges of an element differed by 0.01 e in the median, and by about 0.3 e at most, in perchlorates, where our DFT code's match a calculation with all the electrons."}, "notes": ["A Bader charge is not an oxidation state: in a salt it's usually smaller, and in an alloy it also counts how the atoms share the space.", "Our own script averages the atoms' charges, and gives any maximum of the density on a bond between two like atoms of a non-metal or metalloid to those atoms.", "The remaining notes are on the crystal's structure and ground state.", "The gap in r²SCAN+rVV10 is typically 20 to 30% too narrow, by our tests."], "values": {"mean_charges_e": {"Ba": 1.58, "Se": -1.44, "F": -0.86}, "mean_basin_volumes_Å3": {"Ba": 26.4, "Se": 45.4, "F": 15.7}}, "structure": {"origin_choice": 2, "cell": {"a": 8.483, "b": 11.006, "c": 11.098}, "sites": [["Ba", "16g", 0.125, 0.125, 0.4138], ["Se", "8a", 0.125, 0.125, 0.125], ["F", "16f", 0.125, 0.5006, 0.125]], "relaxed_in": "r²SCAN+rVV10", "starting_structure": "a calculated one from the Alexandria database"}, "ground_state": {"method": "r²SCAN+rVV10", "program": "our DFT code", "energy_above_hull_meV_per_atom": 78, "magnetic_order": "none"}, "run_times": {"this_property": ["Our DFT code, r²SCAN+rVV10 single point with Bader charges (10 atoms, 192 k-points): 17 s on 4 vCPUs (AMD EPYC)."]}}